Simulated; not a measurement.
{"formula": "Ba3NiIr2O9", "space_group": "P6_3/mmc", "property": "relaxed structure and formation energy", "method": {"name": "r²SCAN", "program": "our DFT code", "known_error": "On oxides and halides in our tests, it missed measured formation enthalpies by 0.07 eV per atom and volumes by 1% on average. Its competing phases and elements may have used any of our builds. Put on one zero, their energies agreed within 0.13 meV per atom in nine of ten, but about one magnetic run in fifty ended in another state."}, "notes": ["A learned potential took the relaxation's first steps, and DFT finished it. No distortion of lower symmetry was looked for, except any that an order of spins or orbitals brings, so the crystal may be unstable against one.", "The values with spin–orbit coupling rest on a further run, with no atom moved and the spins started along c. All the others leave it out. In our tests on six compounds, our DFT code and VASP differed by 0.01 eV per atom on average in the coupling's effect on the formation energy.", "The hull is built from a list of measured and predicted phases of these elements, in the same method. Most of those were relaxed by a learned potential and then loosely by DFT, which in a few left the potential's cell as it was.", "In our tests the cohesive energies of 22 transition metals missed by 0.4 eV per atom on average, and a compound carries its elements' errors in proportion.", "The states at the Fermi level are averaged over about 0.1 eV.", "A label such as Ba1 counts that element's sites, in the structure's order.", "Our list of phases has no other structure of this formula, so none was compared.", "Without a U, r²SCAN can turn an insulating oxide or halide with moments into a metal.", "The magnetic orders were compared without spin–orbit coupling, which is strong on Ir, and can change which is lowest.", "r²SCAN can give a metal moments that are too large, or that the real one lacks, and can choose the wrong order."], "caution": "Some of these results are doubtful; see the notes after them.", "values": {"formation_energy_eV_per_atom": -1.879, "energy_above_hull_meV_per_atom": 16, "cohesive_energy_eV_per_atom": 5.25, "band_gap_eV": 0.0, "states_at_fermi_level_per_eV_per_atom": 0.48, "unenhanced_sommerfeld_coefficient_mJ_per_K2_per_mol_of_atoms": 1.12, "density_g_per_cm3": 8.16, "volume_Å3_per_atom": 13.56, "magnetic_order": "ferromagnetic", "kind_of_order_is_decided_in_this_method": true, "net_moment_μB_per_formula_unit": 6.0, "formation_energy_with_spin_orbit_eV_per_atom": -1.893, "band_gap_with_spin_orbit_eV": 0.0, "states_at_fermi_level_with_spin_orbit_per_eV_per_atom": 0.29, "dimensions_of_bonding": 3, "is_polar": false, "nearest_neighbours_Å": {"Ir–O": 1.94, "Ni–O": 2.05, "Ba–O": 2.88}, "neighbours": {"Ba1": "12 O (6 at 2.88 and 6 at 2.92 Å) [BaO₁₂ anticuboctahedron]", "Ba2": "12 O (9 at 2.88 and 3 at 2.94 Å) [BaO₁₂ cuboctahedron]", "Ni": "6 O at 2.05 Å [NiO₆ octahedron]", "Ir": "6 O (3 at 1.94 and 3 at 2.03 Å) [IrO₆ octahedron, angles 82 to 93°]", "O1": "2 Ir at 2.03 Å (82° apart) and 4 Ba (2 at 2.88 and 2 at 2.94 Å)", "O2": "1 Ir at 1.94 Å, 1 Ni at 2.05 Å (Ir–O–Ni 178°) and 4 Ba (3 at 2.88 and 1 at 2.92 Å)"}, "shortest_distances_of_other_pairs_Å": {"Ir–Ir": 2.66, "Ba–Ir": 3.43, "Ba–Ni": 3.54, "Ni–Ir": 3.99}, "lowest_mixture_of_other_formulas": [{"formula": "Ba2NiIrO6", "space_group": "P-3m1", "share_of_atoms": 0.667, "formation_energy_eV_per_atom": -1.929, "structure_is_by_analogy": true}, {"formula": "BaIrO3", "space_group": "Pnma", "share_of_atoms": 0.333, "formation_energy_eV_per_atom": -1.826, "structure_is_from": "our own calculations"}], "energy_above_that_mixture_meV_per_atom": 16}, "structure": {"cell": {"a": 5.751, "c": 14.201}, "sites": [["Ba", "2b", 0, 0, 0.25], ["Ba", "4f", "1/3", "2/3", 0.0855], ["Ni", "2a", 0, 0, 0], ["Ir", "4f", "1/3", "2/3", 0.6563], ["O", "6h", 0.5133, 0.0266, 0.25], ["O", "12k", 0.1697, 0.3394, 0.582]], "relaxed_in": "r²SCAN", "before_relaxation": {"source": "a calculated one from the Materials Project", "space_group": "P6_3/mmc", "cell": {"a": 5.825, "c": 14.353}, "sites": [["Ba", "2b", 0, 0, 0.25], ["Ba", "4f", "1/3", "2/3", 0.0835], ["Ni", "2a", 0, 0, 0], ["Ir", "4f", "1/3", "2/3", 0.6597], ["O", "6h", 0.5106, 0.0212, 0.25], ["O", "12k", 0.1719, 0.3438, 0.5828]]}}, "notes_on_the_results": {"notes": ["Through its 12 O, Ba1 shares faces with 6 Ba, 2 Ni and 6 Ir, and corners with 12 Ba. Through its 12 O, Ba2 shares faces with 7 Ba, 3 Ni and 4 Ir, and corners with 9 Ba and 3 Ir. Through its 6 O, Ni shares faces with 8 Ba, and corners with 6 Ir. Through its 6 O, Ir shares faces with 7 Ba and 1 Ir, and corners with 3 Ba and 3 Ni.", "The formation energy is relative to bcc Ba, ferromagnetic fcc Ni, fcc Ir and O₂ molecules.", "The BaIrO₃ in the mixture lies 11 meV per atom below a measured form, which is in space group C2/m (COD 4124001).", "The relaxed crystal is itself among the listed phases, one from the Materials Project, and the Materials Project or the COD lists a sample in its space group.", "The Ir ions lie on a symmetry axis and, by a rough count from the net moment, may have their d level partly filled. Uniform strains that split it led to no clearly lower state, but no run started from a Jahn–Teller distortion that alternates from ion to ion. So r²SCAN could have missed a gap that needs such a distortion, or an order of the orbitals or charges."]}, "run_times": {"relaxation_and_ground_state": ["The learned potential PET-OMat, first guess at the structure, which DFT may not use (30 atoms): 8 s on 4 vCPUs (AMD EPYC).", "Our DFT code, r²SCAN single point, 13 runs (30 atoms): from 18 s (108 k-points, spin-polarised, light settings) to 2.5 min (144 k-points, spin-polarised, light settings) on 4 vCPUs, summing to 14 min.", "Our DFT code, r²SCAN single point, 8 runs (spin-polarised): from 22 s (60 atoms, 54 k-points, light settings) to 7.8 min (120 atoms, 144 k-points) on 16 vCPUs, summing to 17 min.", "Our DFT code, r²SCAN single point (60 atoms, 54 k-points, spin-polarised, light settings): 4 s on one H100 GPU.", "Our DFT code, r²SCAN relaxation, 2 runs (30 atoms, 147 k-points, spin-polarised): 56 s (6 steps) and 81 s (9 steps) on 4 vCPUs.", "Our DFT code, r²SCAN relaxation (60 atoms, 48 k-points, spin-polarised, 8 steps): 1.8 min on 16 vCPUs (AMD EPYC).", "Our DFT code, r²SCAN relaxation (120 atoms, 24 k-points, spin-polarised, 8 steps): 14 s on one H100 GPU.", "Our DFT code, r²SCAN single point with band energies (30 atoms, 576 k-points, bands at 71 k-points, spin-polarised): 89 s on 16 vCPUs (AMD EPYC).", "Our DFT code, r²SCAN single point with band energies (30 atoms, 576 k-points, bands at 5 k-points, spin-polarised): 4 s on one H100 GPU.", "Our DFT code, r²SCAN single point with density of states (30 atoms, 50 k-points, 400-point k-mesh for the density of states, spin-polarised): 44 s on 16 vCPUs (Intel Xeon).", "Our DFT code, r²SCAN+SOC single point with density of states (30 atoms, 50 k-points, 400-point k-mesh for the density of states): 23 s on one H100 GPU.", "Together these used 6.8 vCPU-hours and 46 s of an H100."]}}